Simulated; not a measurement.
{"formula": "HfZr2NiCu2In3", "space_group": "Amm2", "property": "plasma frequency and Fermi velocity", "method": {"name": "r²SCAN", "program": "The DFT code and BoltzTraP2 26.3.1", "known_error": "In our tests on 28 metals, its plasma frequencies missed the measured ones by 13% in the median and were mostly too high, most of all in the magnets Fe and FeSn, at 1.7 and 2.6 times the measured."}, "notes": ["BoltzTraP2 interpolated the bands from 522 irreducible k-points. The sums over the Fermi surface are at 300 K, without spin–orbit coupling. The plasma frequency is Drude's, unscreened. All electrons are taken to have one mean free path λ, which isn't calculated. Correlations that make electrons heavier are left out."], "values": {"plasma_frequency_eV": 2.39, "rms_fermi_velocity_1e5_m_per_s": 3.1, "resistivity_times_mean_free_path_1e-16_ohm_m2": 29.1, "lowest_plasma_frequency_eV": 1.8, "highest_plasma_frequency_eV": 3.19, "resistivity_times_mean_free_path_along_best_axis_1e-16_ohm_m2": 16.4, "resistivity_times_mean_free_path_along_worst_axis_1e-16_ohm_m2": 50.0}, "structure": {"cell": {"a": 4.01, "b": 11.8, "c": 6.864}, "sites": [["Hf", "2a", 0, 0, 0], ["Zr", "4d", 0, 0.2043, 0.3882], ["Ni", "2a", 0, 0, 0.5978], ["Cu", "4e", 0.5, 0.1646, 0.0912], ["In", "2b", 0.5, 0, 0.3393], ["In", "4e", 0.5, 0.1282, 0.7192]], "relaxed_in": "r²SCAN", "starting_structure": "a calculated one from the Open Quantum Materials Database"}, "ground_state": {"method": "r²SCAN", "program": "dft", "energy_above_hull_meV_per_atom": 34, "magnetic_order": "none"}, "notes_on_the_results": {"notes": ["The plasma frequency is 3.19 eV along a, 1.91 along c and 1.80 along b, with a root mean square of 2.39. On their own k-mesh, these sums have 0.41 states per eV and atom at the Fermi level.", "The resistivity times λ is 16.4 × 10⁻¹⁶ Ω m² along a, 44.9 along c and 50.0 along b, with a harmonic mean of 29.1."]}, "run_times": {"this_property": ["r²SCAN single point with band energies (9 atoms, 288 k-points, bands at 92 k-points): 58 s on 4 vCPUs (Intel Xeon).", "r²SCAN single point with band energies, 4 runs (9 atoms, 288 k-points): from 17 s (bands at 522 k-points) to 28 s (bands at 320 k-points) on 16 vCPUs (AMD EPYC), summing to 86 s.", "BoltzTraP2, band interpolation and Boltzmann transport, 3 runs (9 atoms, 8 bands): from 2 s (92 irreducible k-points) to 4 s (522 irreducible k-points) on 4 vCPUs (Intel Xeon), summing to 9 s.", "Together these used 27 vCPU-minutes."]}}